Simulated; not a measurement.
{"formula": "W3Al8", "space_group": "C2/m", "property": "plasma frequency and Fermi velocity", "method": {"name": "r²SCAN", "program": "The DFT code and BoltzTraP2 26.3.1", "known_error": "In our tests on 28 metals, its plasma frequencies missed the measured ones by 13% in the median and were mostly too high, most of all in the magnets Fe and FeSn, at 1.7 and 2.6 times the measured."}, "notes": ["BoltzTraP2 interpolated the bands from 2717 irreducible k-points. The sums over the Fermi surface are at 300 K, without spin–orbit coupling. The plasma frequency is Drude's, unscreened. All electrons are taken to have one mean free path λ, which isn't calculated. Correlations that make electrons heavier are left out."], "caution": "Some of these results are doubtful; see the notes after them.", "structure": {"cell": {"a": 9.111, "b": 3.659, "c": 10.019, "beta": 101}, "sites": [["W", "2a", 0, 0, 0], ["W", "4i", 0.0947, 0, 0.6575], ["Al", "4i", 0.1859, 0, 0.2765], ["Al", "4i", 0.2722, 0, 0.91], ["Al", "4i", 0.367, 0, 0.5429], ["Al", "4i", 0.4609, 0, 0.1802]], "relaxed_in": "r²SCAN", "starting_structure": "a calculated one, made by putting other elements into a structure from the Materials Project or the Crystallography Open Database and relaxing it with the learned potential PET-OMat"}, "values": {"plasma_frequency_eV": 0.85, "rms_fermi_velocity_1e5_m_per_s": 2.56, "resistivity_times_mean_free_path_1e-16_ohm_m2": 211, "lowest_plasma_frequency_eV": 0.65, "highest_plasma_frequency_eV": 1.03, "resistivity_times_mean_free_path_along_best_axis_1e-16_ohm_m2": 162, "resistivity_times_mean_free_path_along_worst_axis_1e-16_ohm_m2": 306}, "ground_state": {"method": "r²SCAN", "program": "dft", "energy_above_hull_meV_per_atom": 0, "magnetic_order": "none"}, "notes_on_the_results": {"notes": ["The plasma frequency is 1.03 eV at 3° from [101], 0.84 at 8° from [10−1] and 0.65 along b, with a root mean square of 0.85. On their own k-mesh, these sums have 0.063 states per eV and atom at the Fermi level.", "The resistivity times λ is 162 × 10⁻¹⁶ Ω m² at 21° from [101], 208 at 15° from [10−1] and 306 along b, with a harmonic mean of 211.", "In this method it has few carriers, whose number rests on a slight overlap of the bands, so these figures are only rough."]}, "run_times": {"this_property": ["r²SCAN single point with band energies, 8 runs (11 atoms, 300 k-points): from 8 s (bands at 148 k-points) to 20 s (bands at 1,358 k-points) on 16 vCPUs (AMD EPYC), summing to 1.9 min.", "BoltzTraP2, band interpolation and Boltzmann transport, 4 runs (11 atoms, 4 bands): from 2 s (148 irreducible k-points) to 32 s (2,717 irreducible k-points) on 4 vCPUs (Intel Xeon), summing to 40 s.", "Together these used 33 vCPU-minutes."]}}